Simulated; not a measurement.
{"conductor": "Ru (hcp)", "grain_boundary": "asymmetric 64° boundary (8 -9 1 12)/(3 2 -5 -18)", "guest": "C", "series": ["One C atom in each repeat of the asymmetric 64° boundary (8 -9 1 12)/(3 2 -5 -18) of Ru (hcp)"], "method_of_the_energies": "Plane-wave PAW DFT in our DFT code, at 0 K, without vibrations or spin–orbit coupling. The periodic cell has 288 atoms, and two boundaries about 16 Å apart, which an inversion makes alike. r²SCAN relaxed its atoms (to 0.015 eV/Å, on a coarser mesh, and without the program's test for saddles) and its third vector. The energies are single points on a mesh of 16 k-points in the whole zone, in a single layer along the normal, with a Gaussian smearing of 0.15 eV extrapolated to none, and with the search for lower electronic states on. Those in PBEsol and RPBE are on r²SCAN's structures, scaled evenly to each method's own bulk volume. The plane waves fade out smoothly around 540 eV in r²SCAN, 510 eV in PBEsol and 510 eV in RPBE. The segregation energy is the cost of moving the guest to the boundary from the perfect crystal, so a negative one favours the boundary. In the perfect crystal the guest has the lowest of 3 forms that r²SCAN relaxed, in holes that a learned potential proposed or in an atom's place. That cell is fixed, and has 144 sites and 66 k-points. Any of the host's atoms that are gained or lost count at the bulk's energy. The clean boundary has the same cutoffs and k-points.", "method_of_the_resistance": "Landauer transmission at zero bias between two semi-infinite perfect crystals, from plane-wave PAW DFT in our DFT code, in r²SCAN, PBEsol and LAK (the meta-GGA of Lebeda, Aschebrock and Kümmel), all on one structure. The junction's potential comes from a slab of 420 atoms, with about 15 Å or more of each crystal, k-points that span 38 Å or more, a Gaussian smearing of 0.1 eV and no search for lower electronic states. Each crystal's potential comes from a bulk run of its own. The plane waves fade out smoothly around 540 eV in r²SCAN, 510 eV in PBEsol and 570 eV in LAK. The conductance per area, G, is averaged over the electrons' energies at 300 K, with the atoms at rest, and is summed over 42 inequivalent k-points in r²SCAN, on a fixed mesh of 10×8. With G₁ and G₂ the perfect crystals' ballistic conductances, the specific resistance is 1/G − (1/G₁ + 1/G₂)/2, a formula that takes the arriving electrons' directions to be randomised. 1 fΩ m² is 10⁻¹⁵ Ω m². The junction is one boundary of the periodic cell, cut midway to the next on each side, and not relaxed again. The program's second, refined self-consistent run was left out.", "structure_found_by": "The clean boundary is the lowest that r²SCAN relaxed after a search on learned potentials. The learned potential PET-MAD relaxed one C atom in each of 186 of the boundary's holes, which gave 106 unlike sites that lie within 4 Å of its plane and beside a disturbed atom. This series takes that potential's three lowest, and others spread evenly over its ranks. This one was number 3 from the lowest, and r²SCAN relaxed it, with no annealing. The guests repeat with the cell.", "tests": "For three lone O and C atoms at such boundaries in Ru and Cu, finer meshes at the boundary changed the segregation energy by at most 0.025 eV (2.5%). A finer sum over k-points, with 15 Å of each crystal in place of 11, changed the added resistance by at most 3% of itself. Thicker grains weren't tested with a guest. Without one, grains about 1.7 times as thick changed the resistance by 7% in MoSi2, by 4% in Cu and by under 2% in seven other conductors. On 15 ordered grain boundaries in 11 conductors, 25 Å of each crystal in the slab changed the resistance by at most 0.5%. As a second code, SIESTA with TBtrans repeated 21 of our smaller general boundaries and faults in PBEsol, on the same structures and by the same formula. Of those, 9 had guests, and all were drawn at random. Our DFT code's whole resistance differed from SIESTA's by a median 0.9%, and by at most 19%.", "lab_check": "We found no usable measurement of what a known amount of an impurity adds to a boundary's resistance. On elemental metals' clean boundaries this method missed its lab check, as in earlier studies, since real polycrystals resisted up to several times as much. These energies haven't been compared with measurements.", "geometry": {"chosen": "At random, from the boundaries with unlike planes on the two sides that fit a small periodic cell, are turned by over 15° and lie over 10° from a symmetric one. It stands for a general boundary, but isn't a draw from a real film's.", "lower grain": {"plane": "(8 -9 1 12)", "along_x": "[-2 -5 7 -3]"}, "upper grain": {"plane": "(3 2 -5 -18)", "along_x": "[-5 -2 7 -3]"}, "disorientation_deg": 64, "that_smallest_equivalent_rotation's_axis_from_the_boundary's_normal_deg": 71, "largest_strain_of_either_grain_in_the_plane_percent": 0.09, "r²SCAN_lattice_constants_A": [2.704, 2.704, 4.262]}, "guests_per_nm2": 0.8, "segregation_energy_eV": {"r²SCAN": -1.63, "PBEsol": -1.62, "RPBE": -1.41}, "resistance": {"r²SCAN": {"specific_resistance_fOhm_m2": 0.682, "conductance_per_fOhm_m2": 0.7929, "perfect_crystal's_ballistic_conductance_per_fOhm_m2": {"lower grain": 1.69, "upper grain": 1.76}, "percent_of_channels_reflected": {"lower grain": 53.1, "upper grain": 55.0}, "percent_that_must_reflect_for_want_of_a_channel_at_the_same_wavevector_of_this_cell": {"lower grain": 2.0, "upper grain": 6.0}, "change_in_the_resistance_on_every_other_k_point_percent": 0.4}, "PBEsol": {"specific_resistance_fOhm_m2": 0.682, "conductance_per_fOhm_m2": 0.7909, "perfect_crystal's_ballistic_conductance_per_fOhm_m2": {"lower grain": 1.68, "upper grain": 1.75}, "percent_of_channels_reflected": {"lower grain": 53.0, "upper grain": 54.9}, "percent_that_must_reflect_for_want_of_a_channel_at_the_same_wavevector_of_this_cell": {"lower grain": 2.0, "upper grain": 6.0}, "change_in_the_resistance_on_every_other_k_point_percent": 0.5}, "LAK": {"specific_resistance_fOhm_m2": 0.689, "conductance_per_fOhm_m2": 0.7898, "perfect_crystal's_ballistic_conductance_per_fOhm_m2": {"lower grain": 1.7, "upper grain": 1.77}, "percent_of_channels_reflected": {"lower grain": 53.4, "upper grain": 55.4}, "percent_that_must_reflect_for_want_of_a_channel_at_the_same_wavevector_of_this_cell": {"lower grain": 2.0, "upper grain": 6.0}, "change_in_the_resistance_on_every_other_k_point_percent": 0.3}}, "its_range_across_methods_as_percent_of_their_mean": 1.0, "resistivity_that_one_such_boundary_across_a_line_every_10_nm_would_add_uOhm_cm": {"r²SCAN": 6.82, "PBEsol": 6.82, "LAK": 6.89}, "the_clean_boundary": {"r²SCAN_energy_J_m2": 2.11, "specific_resistance_fOhm_m2": {"r²SCAN": 0.692, "PBEsol": 0.692, "LAK": 0.699}}, "added_resistance": {"fOhm_m2": {"r²SCAN": -0.01, "PBEsol": -0.01, "LAK": -0.01}, "as_percent_of_the_clean": {"r²SCAN": -1.4, "PBEsol": -1.4, "LAK": -1.4}, "agreement": "It's within our margin of 1.5% in every method.", "fOhm_m2_on_every_other_k_point": {"r²SCAN": -0.009, "PBEsol": -0.009, "LAK": -0.008}}, "the_boundary": {"about": "In r²SCAN, against the perfect crystal with as many atoms. An atom is disturbed if its dozen or so nearest neighbours lie, as a root mean square, over 0.26 Å from their places on either side. Those counts, the distances and the holes are of the host's atoms alone. A guest's neighbours reach to 1.25 times its shortest bond to another element, allowing for the atoms' sizes.", "guests": [{"height_over_the_boundary's_plane_A": 1.1, "neighbours_A": [["Ru", 1.99], ["Ru", 2.0], ["Ru", 2.04], ["Ru", 2.04]], "Voronoi_volume_A3": 10.9, "Bader_charge_e": -0.72}], "the_guest_in_the_bulk": {"sort": "an added atom", "neighbours_A": [["Ru", 2.0], ["Ru", 2.0], ["Ru", 2.0], ["Ru", 2.0], ["Ru", 2.0], ["Ru", 2.0]], "Voronoi_volume_A3": 8.0, "Bader_charge_e": -0.9}, "farthest_that_a_host_atom_moved_A": 0.34, "with_the_guests": {"repeat's_area_A2": 124.5, "excess_volume_A3_per_A2": 0.31, "disturbed_atoms_per_nm2": 32.9, "thickness_of_their_layer_A": 5.3, "change_in_pairs_within_3.24_A_per_nm2": {"Ru–Ru": -17.7}, "shortest_distances_A": {"Ru–Ru": {"here": 2.33, "in_the_bulk": 2.64}}, "roomiest_hole's_distance_to_its_atoms_A": {"here": 2.24, "in_the_bulk": 1.89}}, "clean": {"repeat's_area_A2": 124.5, "excess_volume_A3_per_A2": 0.28, "disturbed_atoms_per_nm2": 32.9, "thickness_of_their_layer_A": 5.3, "change_in_pairs_within_3.24_A_per_nm2": {"Ru–Ru": -15.3}, "shortest_distances_A": {"Ru–Ru": {"here": 2.32, "in_the_bulk": 2.64}}, "roomiest_hole's_distance_to_its_atoms_A": {"here": 2.22, "in_the_bulk": 1.89}}}, "structure": {"repeat_in_the_plane_A": [[10.6408, 0.0, 0.0], [1.3638, 11.6981, 0.0]], "lower_crystal": {"fills_the_heights_below_A": 0.0, "vectors_A": [[-10.6408, 0.0, 0.0], [-1.3638, -11.6981, 0.0], [2.4041, -1.2175, 0.2169]], "atoms_A": [["Ru", 1.792, 7.584, -2.567], ["Ru", 1.282, 7.027, -0.036]]}, "atoms_between_A": [["Ru", 10.721, 4.666, 0.041], ["Ru", 3.677, 5.821, 0.178], ["Ru", 2.486, 3.453, 0.226], ["Ru", 6.099, 4.587, 0.38], ["Ru", 4.888, 2.227, 0.468], ["Ru", 8.491, 3.367, 0.623], ["Ru", 7.294, 1.017, 0.694], ["Ru", 10.874, 2.149, 0.825], ["Ru", 11.052, 11.493, 0.892], ["Ru", 2.668, 0.937, 1.059], ["Ru", 2.846, 10.296, 1.144], ["Ru", 6.419, 11.422, 1.273], ["Ru", 5.227, 9.06, 1.342], ["Ru", 8.84, 10.201, 1.477], ["Ru", 7.623, 7.857, 1.578], ["Ru", 11.245, 9.003, 1.687], ["Ru", 10.04, 6.623, 1.774], ["Ru", 3.01, 7.772, 1.897], ["Ru", 1.804, 5.43, 1.991], ["Ru", 4.215, 4.189, 2.124], ["Ru", 5.399, 6.552, 2.146], ["Ru", 7.784, 5.326, 2.331], ["Ru", 6.605, 2.956, 2.433], ["Ru", 10.222, 4.102, 2.569], ["Ru", 9.018, 1.736, 2.647], ["Ru", 1.952, 2.911, 2.758], ["Ru", 0.765, 0.557, 2.824], ["Ru", 4.428, 1.659, 3.036], ["Ru", 4.559, 11.027, 3.12], ["Ru", 6.952, 9.813, 3.309], ["Ru", 6.769, 0.462, 3.318], ["Ru", 10.552, 10.887, 3.432], ["Ru", 9.346, 8.579, 3.484], ["Ru", 1.147, 7.412, 3.669], ["Ru", 2.329, 9.738, 3.745], ["Ru", 4.709, 8.513, 3.867], ["Ru", 3.502, 6.197, 3.984], ["Ru", 7.139, 7.245, 4.111], ["Ru", 5.944, 4.911, 4.168], ["Ru", 9.497, 6.134, 4.258], ["Ru", 8.327, 3.717, 4.319], ["Ru", 3.642, 3.73, 4.522], ["Ru", 1.33, 4.854, 4.555], ["Ru", 10.742, 2.552, 4.679], ["Ru", 2.476, 1.267, 4.686], ["Ru", 6.134, 2.401, 5.019], ["Ru", 8.552, 1.061, 5.125], ["Ru", 4.867, 0.116, 5.247], ["Ru", 8.658, 10.495, 5.298], ["Ru", 0.266, 0.06, 5.342], ["Ru", 11.051, 9.412, 5.575], ["Ru", 4.024, 10.431, 5.68], ["Ru", 6.379, 9.184, 5.705], ["Ru", 5.264, 6.832, 5.856], ["Ru", 2.895, 8.062, 5.87], ["Ru", 8.94, 8.012, 6.014], ["Ru", 11.218, 6.929, 6.039], ["Ru", 9.988, 4.576, 6.15], ["Ru", 7.347, 5.171, 6.345], ["Ru", 3.941, 2.561, 6.519], ["Ru", 3.119, 5.388, 6.554], ["Ru", 8.408, 2.765, 6.787], ["Ru", 1.443, 3.311, 7.015], ["Ru", 2.131, 0.775, 7.085], ["Ru", 6.786, 0.5, 7.156], ["Ru", 1.854, 10.404, 7.511], ["Ru", 7.096, 7.472, 7.525], ["Ru", 6.128, 3.071, 7.637], ["C", 2.888, 7.734, 7.829], ["Ru", 10.404, 1.208, 7.855], ["Ru", 6.445, 10.252, 7.856], ["Ru", 0.84, 5.692, 8.004], ["Ru", 5.431, 5.562, 8.093], ["Ru", 10.657, 8.462, 8.113], ["Ru", 4.47, 0.959, 8.33], ["Ru", 4.763, 8.208, 8.348], ["Ru", 10.077, 10.946, 8.53], ["Ru", 9.807, 3.845, 8.559], ["Ru", 3.651, 3.658, 8.739], ["Ru", 9.074, 6.369, 8.765], ["Ru", 4.078, 10.718, 8.875], ["Ru", 7.972, 1.863, 9.106], ["Ru", 3.062, 6.173, 9.131], ["Ru", 8.377, 8.992, 9.214], ["Ru", 1.945, 1.679, 9.39], ["Ru", 7.351, 4.446, 9.479], ["Ru", 2.314, 8.746, 9.502], ["Ru", 7.699, 11.561, 9.693], ["Ru", 1.36, 4.133, 9.902], ["Ru", 1.617, 11.341, 9.937], ["Ru", 6.575, 7.003, 9.939], ["Ru", 5.578, 2.459, 10.147], ["Ru", 11.226, 6.799, 10.239], ["Ru", 5.922, 9.579, 10.333], ["Ru", 10.228, 2.175, 10.46], ["Ru", 10.57, 9.356, 10.595], ["Ru", 4.908, 5.016, 10.601], ["Ru", 3.86, 0.455, 10.787], ["Ru", 9.525, 4.81, 10.883], ["Ru", 4.22, 7.616, 11.01], ["Ru", 8.521, 0.206, 11.05], ["Ru", 8.834, 7.369, 11.24], ["Ru", 3.215, 3.028, 11.256], ["Ru", 3.509, 10.177, 11.386], ["Ru", 7.805, 2.816, 11.52], ["Ru", 2.492, 5.629, 11.676], ["Ru", 8.146, 9.93, 11.696], ["Ru", 1.471, 1.037, 11.887], ["Ru", 7.138, 5.376, 11.957], ["Ru", 1.798, 8.202, 12.073], ["Ru", 6.1, 0.819, 12.147], ["Ru", 0.766, 3.623, 12.341], ["Ru", 6.435, 7.971, 12.387], ["Ru", 11.768, 10.761, 12.511], ["Ru", 5.421, 3.399, 12.615], ["Ru", 10.722, 6.217, 12.739], ["Ru", 5.75, 10.533, 12.799], ["Ru", 9.696, 1.638, 12.957], ["Ru", 4.723, 5.986, 13.037], ["Ru", 10.043, 8.784, 13.159], ["Ru", 3.702, 1.407, 13.257], ["Ru", 9.018, 4.223, 13.401], ["Ru", 4.036, 8.554, 13.465], ["Ru", 9.344, 11.352, 13.585], ["Ru", 3.011, 3.997, 13.699], ["Ru", 8.323, 6.807, 13.811], ["Ru", 3.35, 11.123, 13.899], ["Ru", 7.299, 2.23, 14.047], ["Ru", 2.323, 6.579, 14.13], ["Ru", 7.637, 9.38, 14.249], ["Ru", 1.295, 2.003, 14.339], ["Ru", 6.61, 4.824, 14.483], ["Ru", 1.626, 9.148, 14.538], ["Ru", 5.591, 0.248, 14.692], ["Ru", 0.604, 4.595, 14.773], ["Ru", 5.919, 7.397, 14.911], ["Ru", 10.215, 0.017, 14.969], ["Ru", 4.893, 2.832, 15.129], ["Ru", 10.551, 7.169, 15.192], ["Ru", 5.232, 9.972, 15.341], ["Ru", 9.529, 2.602, 15.41], ["Ru", 4.2, 5.415, 15.565], ["Ru", 9.865, 9.731, 15.627], ["Ru", 3.175, 0.843, 15.774]], "upper_crystal": {"fills_the_heights_above_A": 15.81, "vectors_A": [[-10.6408, 0.0, 0.0], [-1.3638, -11.6981, 0.0], [-1.0267, -4.5604, 0.2167]], "atoms_A": [["Ru", 3.177, 0.85, 15.774], ["Ru", 1.981, -0.57, 13.896]]}}, "run_times": ["relaxations of the guest in the boundary's holes, on the learned potential PET-MAD (288 atoms): 1,376 s on 32 vCPUs (AMD EPYC).", "r²SCAN relaxation of the boundary with its guest, in our DFT code (288 atoms): 24 s on one H200.", "r²SCAN single points of the grains' perfect crystals, in our DFT code, 2 runs (2 atoms): 10 to 17 s each on one H200.", "r²SCAN relaxation of the clean boundary, in our DFT code (286 atoms): 11 s on one H200.", "relaxations of the guest in the perfect crystal's holes, on the learned potential PET-MAD (145 atoms): 63 s on 16 vCPUs (Intel Xeon).", "r²SCAN relaxation of the guest in the perfect crystal, in our DFT code, 3 runs (144 to 145 atoms): 190 to 307 s each on 16 vCPUs (AMD EPYC).", "r²SCAN single point of the perfect supercell, in our DFT code (144 atoms): 56 s on 16 vCPUs (AMD EPYC).", "r²SCAN single point of the guest in the perfect crystal, in our DFT code (145 atoms): 96 s on one H200.", "r²SCAN single point of the perfect supercell, in our DFT code (144 atoms): 72 s on one H200.", "PBEsol relaxation of the bulk, in our DFT code (2 atoms): 8 s on 16 vCPUs (AMD EPYC).", "PBEsol single point of the guest in the perfect crystal, in our DFT code (145 atoms): 54 s on one H200.", "PBEsol single point of the perfect supercell, in our DFT code (144 atoms): 40 s on one H200.", "RPBE relaxation of the bulk, in our DFT code (2 atoms): 9 s on 16 vCPUs (AMD EPYC).", "RPBE single point of the guest in the perfect crystal, in our DFT code (145 atoms): 67 s on one H200.", "RPBE single point of the perfect supercell, in our DFT code (144 atoms): 44 s on one H200.", "r²SCAN single point of the bicrystal with its guests, in our DFT code (288 atoms): 129 s on one H200.", "PBEsol single point of the bicrystal with its guests, in our DFT code (288 atoms): 64 s on one H200.", "PBEsol single points of the grains' perfect crystals, in our DFT code (2 atoms): 16 s on one H200.", "RPBE single point of the bicrystal with its guests, in our DFT code (288 atoms): 59 s on one H200.", "RPBE single points of the grains' perfect crystals, in our DFT code (2 atoms): 11 s on one H200.", "r²SCAN single point of the bicrystal, in our DFT code (286 atoms): 116 s on one H200.", "PBEsol single point of the bicrystal, in our DFT code (286 atoms): 81 s on one H200.", "RPBE single point of the bicrystal, in our DFT code (286 atoms): 64 s on one H200.", "r²SCAN transmission in our DFT code, 2 runs (419 to 420 atoms): 437 to 442 s each on one H200.", "PBEsol transmission in our DFT code, 2 runs (419 to 420 atoms): 388 to 389 s each on one H200.", "LAK transmission in our DFT code, 2 runs (419 to 420 atoms): 483 to 487 s each on one H200.", "r²SCAN relaxation of the boundary with its guests taken out again, in our DFT code (286 atoms): 19 s on one H200."]}